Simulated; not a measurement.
{"formula": "Y3In3UTe8", "space_group": "R-3m", "property": "magnetic ground state among collinear orders", "method": {"name": "r²SCAN+rVV10", "program": "dft", "known_error": "On compounds of Ce, Yb and the actinides in our tests, it told rightly whether a magnet has a net moment or is an antiferromagnet in 29 of 41, and gave moments to 30 of 43 that have no magnetic order. Its competing phases and elements may have used any of our builds. Put on one zero, their energies agreed within 0.13 meV per atom in nine of ten, but about one magnetic run in fifty ended in another state."}, "notes": ["The moments are spins alone, and a site's is that within a sphere whose radius is about 0.4 of its atom's shortest bond.", "A label such as Te2 counts that element's sites, in the structure's order.", "A partly filled 5f shell has several states in r²SCAN, and a calculation can end in one that is up to 0.1 eV per atom above the lowest, with another gap and another ranking of the magnetic orders.", "The moments on uranium are the spins alone, without the orbital moment, which opposes the spin and is usually as large or larger. The real moments on uranium, and their order, may be quite different, or they may vanish.", "Spin–orbit coupling, which is left out, splits the 5f bands of uranium, and may change the band gap markedly."], "caution": "Some of these results are doubtful; see the notes after them.", "structure": {"cell": {"a": 8.732, "c": 23.89}, "sites": [["Y", "9d", 0.5, 0, 0.5], ["In", "9e", 0.5, 0, 0], ["U", "3b", 0, 0, 0.5], ["Te", "6c", 0, 0, 0.241], ["Te", "18h", 0.167, 0.833, 0.5745]], "relaxed_in": "r²SCAN+rVV10", "starting_structure": "a calculated one from the Alexandria database"}, "values": {"magnetic_order": "antiferromagnetic", "kind_of_order_is_decided_in_this_method": true, "net_moment_μB_per_formula_unit": 0.0, "site_moments_μB": {"U": [2.27, -2.27], "Te2": [0.04, -0.04]}, "list_of_orders": [{"order": "the ground state's order (spins opposed in none of the U–U pairs at 8.71 Å, all at 8.74 Å and none at 9.41 Å)", "energy_meV_per_magnetic_atom": -1.7}, {"order": "spins opposed in none of the U–U pairs at 8.71 Å, none at 8.74 Å and all at 9.41 Å", "energy_meV_per_magnetic_atom": -0.3}, {"order": "parallel spins", "energy_meV_per_magnetic_atom": 0}, {"order": "spins opposed in all of the U–U pairs at 8.71 Å, half at 8.74 Å and half at 9.41 Å", "energy_meV_per_magnetic_atom": 1.3}]}, "ground_state": {"method": "r²SCAN+rVV10", "program": "dft", "energy_above_hull_meV_per_atom": 48}, "notes_on_the_results": {"notes": ["By their coarse meshes of k-points, the list's energies can be several meV off.", "Spins are opposed in 2/3 of the U–U pairs at 8.73 Å and in 1/3 at 9.42 Å. The spins form alternating (101) layers, 7.2 Å apart. With its spins parallel, the net moment is 2.07 μB per formula unit, which counts the spin outside the spheres too.", "This is the lowest state found from 12 collinear starts. The list's distances and energies, per U, are from rougher runs with fewer k-points, on one structure close to the final one. With the two compared states relaxed and with the full k-points, this state lies 3.4 meV per U below parallel spins. The list leaves out further states, from +19.5 up.", "The starting structure's symmetry leaves electrons in a partly filled degenerate level, so strains that split it were tried too, and led to this state. Parallel spins weren't found with the same distortion, so the small difference between the two may hold more than a coupling of the spins.", "Spin–orbit coupling, which the search of orders leaves out, splits an f shell's levels by itself, so the real crystal may gain nothing by distorting.", "A distortion to a lower symmetry strains the crystal by up to 0.3%, which is averaged out in the structure that is given.", "Its bands and formation energy have no values with spin–orbit coupling, since the further runs for that didn't find the crystal's gap again, even without the coupling.", "The sizes of their spin moments in μB with the coupling, and in brackets without it, are: U 2.11 (2.26).", "In r²SCAN+rVV10, a gap as narrow as this crystal's is often half the real one, or less."]}}